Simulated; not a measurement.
{"reaction": "[Bi(NH₂OH)(H₂O)₇]³⁺ ⇌ [Bi(NH₂OH)(OH)(H₂O)₅]²⁺ + H₂O + H⁺", "what": "Loss of a proton from Bi(III) with 1 × hydroxylamine, at a net charge of +3", "ligand": {"name": "hydroxylamine", "as_a_neutral_molecule": "NH₂OH", "SMILES_without_its_movable_protons,_and_with_its_donors_numbered": "[NH2:1][O-:2]"}, "about": "An equilibrium in water at 25 °C and infinite dilution, of the sort that decides what wet etches, cleans and polishes dissolve and keep in solution. A complex here has one central atom, and is given in its lowest form found, with whatever number of bound waters that has. Ions and ligands are crossed to fill series, so many of these species would really precipitate, polymerise or react further, or form too slowly to be seen, and none of that is considered.", "series": ["Loss of a proton from M(III) with 1 × hydroxylamine, at a net charge of +3", "Loss of a proton from Bi(III) with 1 × L, at a net charge of +3", "Loss of a proton from Bi(III) with n × hydroxylamine, at a net charge of +3", "Loss of a proton from Bi(III) with 1 × hydroxylamine, at a net charge of q"], "method": {"solvent": "There are two models of the water, both inside a continuum. The fuller one gives each solute 12 explicit outer waters, beyond any that are bound to its centre. The other has no outer waters. The continuum has no hydrogen bonds, and hydrates small or highly charged ions too weakly, so without outer waters a reaction that neutralises charge is often too favourable by many powers of ten.", "structures": "The learned potential OrbMol-v2, with a cheap continuum and corrections from DFT, searched the number of bound waters, the donors, the protons' places, the shape and the conformation. The lowest forms were then relaxed in B3LYP-D4 by PySCF, in C-PCM water with SMD's radii, with def2-SVP on H to F, def2-TZVP on heavier atoms (less the main groups' f functions), and diffuse functions on N, chalcogens and halogens. They were ranked by their free energy in ωB97M-V, the main method, less 8 kJ/mol for each bound water, which is our estimate of its gain from outer waters. The lowest was given outer waters, as were any close second and any likely form with one or two more bound waters, which may last only among outer ones. The lowest of those was then taken, by that method and the potential's vibrations, or by DFT's own where those were in doubt. It's used in every method. The model with no outer waters uses the form from which that cluster was begun, which needn't be its own lowest. Except under its clusters, a species is described below as it is with no outer waters.", "outer_waters": "The learned potential searched about 250 arrangements of the outer waters on that form, and B3LYP-D4 relaxed the whole of the likeliest cluster in which the solute keeps its protons and ligands. Its vibrations are from one-sided differences of DFT's forces, less the potential's estimate of their anharmonic error. A solute X has the chemical potential of X(H₂O)₁₂, less that of (H₂O)₁₂ at a twelfth of the liquid's concentration. One minimum so stands for the liquid's many arrangements. Bound waters may come off as it relaxes, which leaves more than 12 outer ones, and those further ones are subtracted at water's own chemical potential. The solute's conformation isn't searched again among the waters, so it may keep an inner hydrogen bond that they would really open. A free ligand, or an ion with only water's ligands, usually has the mean of two or three independent searches. Any CCSD(T) value with outer waters is ωB97M-V's, plus what CCSD(T) changes in the reaction without them, in which each proton is for this counted as H₃O⁺ less H₂O. There is none if a species has another form among the waters.", "free_energies": "All methods share the terms for nuclear motion: a rigid rotor with B3LYP-D4's unscaled harmonic vibrations, from differences of its forces, with Grimme's free-rotor entropy for modes under about 100 cm⁻¹. Small imaginary wavenumbers, which waters' nearly free turns often give, count as real. The terms include the spin's multiplicity and the symmetry number, which for a complex and its clusters is that of its donors on the nearest ideal polyhedron, halved if it's chiral and its ligand isn't. A linear complex has the whole molecule's, if that is larger. Other forms, conformers and orbital degeneracy aren't counted. Solutes are at 1 mol/L, and water is the pure liquid.", "energies": "Final energies are single points by PySCF, in the def2-TZVPD basis with density fitting, in SMD's continuum of water at 25 °C, with SMD18's radii for Br and I and at least 2 Å for each metal. Elements past Kr have def2's scalar-relativistic core potentials, and there is no other relativity, no spin–orbit coupling and no counterpoise correction. The second continuum is C-PCM, with 1.2 times the van der Waals radii (1.32 Å for H, and at least 2.4 Å for metals) and no surface tensions. The values in a vacuum are on the same structures. There most ions with two or more negative charges don't bind their last electrons, which only the basis holds in. CCSD(T) is a composite estimate of its basis limit in a vacuum, with ωB97M-V's solvation energy added: Hartree–Fock in quadruple zeta, MP2's correlation extrapolated from triple and quadruple zeta (both by PySCF), and Psi4's DLPNO-CCSD(T) less its local MP2 in triple zeta, with its normal cut-offs, but for a tight one on pairs and looser ones on triples. The bases are jun-cc-pV(n+d)Z for H, B to F and Al to Cl, cc-pwCVnZ for the d block, and aug-cc-pwCVnZ less its highest diffuse shell for the heavier p block, with core potentials from Cu on. The d block's outer cores and the heavier p block's d shells are correlated, and other cores are frozen. On 14 small reactions of ours, the local approximation was 0.014 eV (0.6% of their mean size) from canonical CCSD(T) on average, and at most 0.04 eV (3%), and bound every complex a little too weakly.", "water": "With outer waters, a water molecule's chemical potential is the step from (H₂O)₁₂ to (H₂O)₁₃, by the means of about 16 searches of each. Without them, it's that of one molecule in the continuum, at 55.34 mol/L.", "protons": "With outer waters, the proton's chemical potential is calculated, as the step from (H₂O)₁₂ to H⁺(H₂O)₁₂. Without them it isn't calculated: its hydration free energy is −1112.5 kJ/mol, which Tissandier and colleagues derived from measurements (as given by Kelly, Cramer and Truhlar, J. Phys. Chem. B 111, 408).", "properties": "Charges, spins and Wiberg's bond orders are of ωB97M-V's orbitals in SMD, in intrinsic atomic orbitals that are built on the free atoms' Hartree–Fock orbitals. The frontier levels are that calculation's too, where the lowest empty one is often a diffuse state, and the dipole is about the centre of mass.", "tests": "Of 464 species that were searched again with twice the starts, 13 came out over 14 kJ/mol lower with outer waters, which is 2.5 powers of ten in a constant, and 13 as much higher. The largest fall was 25 kJ/mol. Of 925 searches of outer waters on ions that had several, 1 ended over 25 kJ/mol above their middle one, or the lower of two. Such a stray is left out, but wouldn't be noticed in a complex with a ligand, which nearly always has only one. In 189 reactions with no outer waters, ωB97M-V/def2-QZVPPD was 2.9 kJ/mol from the main method on average (4.2% of their free energies' mean size). In 189 reactions with no outer waters, ωB97M-V by Psi4 was 0.9 kJ/mol from the main method on average (1.3% of their free energies' mean size).", "runs": "The runs below include those on rival forms, whose warnings needn't apply to the forms that are used."}, "results": [{"model": "with 12 outer waters", "equation": "[Bi(NH₂OH)(H₂O)₇]³⁺ ⇌ [Bi(NH₂OH)(OH)(H₂O)₅]²⁺ + H₂O + H⁺", "known_error": "Against 183 pKa values of complexes and oxoacids that were measured, or follow from measured constants, ωB97M-V's values with 12 outer waters were 1.6 powers of ten off on average (26% of their mean size), with a mean error of −0.3. The other methods' average misses were: PBE0-D3(BJ) 2.2, r²SCAN-D4 2.6, CCSD(T) 2.1 (on 81). Between like-charged cases that differ only in the ion or the ligand, the 1548 changes were off by 55% of their measured mean size, and 90% of the 1221 of a power of ten or more had the right sign. Within one oxidation state, the 563 changes were off by 80% of their measured mean size, and 85% of the 362 of a power of ten or more had the right sign. The check of ωB97M-V, whose marks were 2 powers of ten, 50% and 85%, was missed. For the 15 with this case's charges, the mean error was −0.6, with a standard deviation of 1.4. For the 4 with this ion, the mean error was +0.4. Too few have this ligand to give an error for those.", "scatter": "Independent searches of one solute's outer waters scatter by about 6 kJ/mol, which here is a standard deviation of about 1.4 in the value.", "pKa": {"ωB97M-V": 3.4, "PBE0-D3(BJ)": -0.1, "r²SCAN-D4": 0.9}, "agreement": "The 3 methods differ in sign, and span 3.5, or 103% of ωB97M-V's value. They share the structures and the model of the water, whose errors aren't in that spread."}, {"model": "with no outer waters", "equation": "[Bi(NH₂OH)(H₂O)₇]³⁺ ⇌ [Bi(NH₂OH)(OH)(H₂O)₆]²⁺ + H⁺", "known_error": "Against 184 pKa values of complexes and oxoacids that were measured, or follow from measured constants, ωB97M-V's values with no outer waters were 3.7 powers of ten off on average (61% of their mean size), with a mean error of −1.6. The other methods' average misses were: PBE0-D3(BJ) 3.7, r²SCAN-D4 3.6, LC-ωPBE-D3(BJ) 3.8, CCSD(T) 4.3 (on 98). Between like-charged cases that differ only in the ion or the ligand, the 1583 changes were off by 91% of their measured mean size, and 87% of the 1256 of a power of ten or more had the right sign. Within one oxidation state, the 564 changes were off by 118% of their measured mean size, and 85% of the 363 of a power of ten or more had the right sign. The check of ωB97M-V, whose marks were 2 powers of ten, 50% and 85%, was missed. For the 15 with this case's charges, the mean error was −6.8, with a standard deviation of 3.8. For the 4 with this ion, the mean error was −2.9. Too few have this ligand to give an error for those.", "pKa": {"ωB97M-V": -0.2, "PBE0-D3(BJ)": 1.7, "r²SCAN-D4": 1.3, "LC-ωPBE-D3(BJ)": 2.2, "CCSD(T)": 0.9}, "agreement": "The 5 methods differ in sign, and span 2.4. They share the structures and the model of the water, whose errors aren't in that spread.", "in_another_continuum": {"ωB97M-V in C-PCM": -6.0}}], "free_energy's_parts_kJ_per_mol": {"ωB97M-V energy in a vacuum": 299.5, "ωB97M-V SMD solvation": 867.7, "the protons' cited hydration": -1112.5, "B3LYP-D4 nuclear motion, with spin and symmetry": -55.7, "total with no outer waters": -1.0, "ωB97M-V change to the model with outer waters": 20.7, "total with 12 outer waters": 19.7}, "second_search": {"about": "The species were searched again, with twice the starts and other random numbers, and their outer waters once more. The record's other values are the first search's.", "equation": "[Bi(NH₂OH)(H₂O)₇]³⁺ ⇌ [Bi(NH₂OH)(OH)(H₂O)₅]²⁺ + H₂O + H⁺", "ωB97M-V's pKa": {"with 12 outer waters": 1.5, "with no outer waters": -3.8}, "ωB97M-V_free_energy_above_the_first_search's_form_with_no_outer_waters_kJ_per_mol": {"[Bi(NH₂OH)(H₂O)₇]³⁺": -0.6, "[Bi(NH₂OH)(OH)(H₂O)₆]²⁺": -21.3}}, "species": [{"species": "[Bi(NH₂OH)(H₂O)₇]³⁺", "spin": "singlet", "coordination_number": 8, "shape": "dodecahedral", "bonds_to_the_centre": [{"donor": "O on N of NH₂OH", "B3LYP-D4_lengths_Å": [2.306], "ωB97M-V_bond_orders": [0.43]}, {"donor": "H₂O", "B3LYP-D4_lengths_Å": [2.504, 2.515, 2.518, 2.553, 2.571, 2.621, 2.625], "ωB97M-V_bond_orders": [0.24, 0.24, 0.24, 0.21, 0.2, 0.18, 0.17]}], "ωB97M-V_charges_e": {"Bi": 1.82, "NH₂OH": 0.24, "H₂O, on average": 0.13}, "the_ligands'_movable_protons_are_on": {"amine N": 1}, "most_positive_proton": {"on": "O", "ωB97M-V_charge_e": 0.436, "B3LYP-D4_bond_length_Å": 0.972}, "ωB97M-V_levels_eV": {"highest filled": -10.597, "lowest empty": 0.37}, "ωB97M-V_dipole_D": 4.94, "ωB97M-V_SMD_solvation_energy_kJ_per_mol": -1788.4, "CCSD_T1_diagnostic": 0.0118, "B3LYP-D4_zero_point_energy_kJ_per_mol": 559.9, "symmetry_number": 1, "searched": {"relaxations by the learned potential": 528, "constitutions ranked by DFT": 86, "forms that DFT began to relax": 9}, "other_forms": [{"form": "[Bi(NH₂OH)(H₂O)₈]³⁺", "spin": "singlet", "shape": "tricapped trigonal prismatic", "donors": {"amine N of NH₂OH": 1, "H₂O": 8}, "the_ligands'_movable_protons_are_on": {"O on N": 1}, "free_energy_above_it_with_no_outer_waters_kJ_per_mol": {"ωB97M-V": 21.1, "PBE0-D3(BJ)": 26.2, "r²SCAN-D4": 23.2, "LC-ωPBE-D3(BJ)": 28.1}}, {"form": "[Bi(NH₂OH)(H₂O)₆]³⁺", "spin": "singlet", "shape": "pentagonal bipyramidal", "donors": {"O on N of NH₂OH": 1, "H₂O": 6}, "the_ligands'_movable_protons_are_on": {"amine N": 1}, "free_energy_above_it_with_no_outer_waters_kJ_per_mol": {"ωB97M-V": 6.8, "PBE0-D3(BJ)": 6.6, "r²SCAN-D4": 10.3, "LC-ωPBE-D3(BJ)": 3.9}}], "B3LYP-D4_harmonic_wavenumbers_cm⁻¹": "10i 27 39 61 66 70 82 87 103 105 112 127 131 138 140 144 148 155 169 181 187 193 202 209 227 231 243 253 259 283 352 357 379 411 424 437 440 441 462 486 528 540 546 586 598 1059 1197 1205 1521 1557 1564 1566 1571 1574 1575 1577 1586 1606 3299 3406 3460 3730 3733 3736 3741 3742 3748 3749 3809 3814 3816 3820 3822 3827 3829", "B3LYP-D4_atoms_Å": "Bi 0.000 0.000 0.000; N -1.259 -2.704 1.167; O -0.699 -2.197 0.001; H -0.701 -2.421 1.995; H -2.222 -2.357 1.304; O 0.658 -1.052 -2.175; O 0.492 2.158 1.411; O 2.438 -0.607 0.127; O -1.921 0.635 -1.500; O 0.495 -0.836 2.380; O 0.865 1.913 -1.568; O -2.122 0.102 1.416; H -1.286 -3.733 1.118; H 0.095 -0.744 -2.906; H 0.535 -2.016 -2.147; H 0.055 2.147 2.278; H 0.166 2.962 0.975; H 2.912 -0.111 0.815; H 2.898 -0.403 -0.705; H -1.622 0.866 -2.397; H -2.558 -0.091 -1.619; H 1.436 -1.008 2.547; H 0.206 -0.237 3.089; H 1.596 2.398 -1.151; H 1.235 1.564 -2.396; H -1.972 0.474 2.301; H -2.799 0.668 1.010", "forms_compared_with_outer_waters": {"about": "Each is from its own search, and as DFT left it. Their free energies are by ωB97M-V and the learned potential's vibrations, and are unsure by about 10 kJ/mol. ", "forms": [{"form": "[Bi(NH₂OH)(H₂O)₇]³⁺", "spin": "singlet", "shape": "dodecahedral", "donors": {"O on N of NH₂OH": 1, "H₂O": 7}, "the_ligands'_movable_protons_are_on": {"amine N": 1}, "free_energy_kJ_per_mol": 0}, {"form": "[Bi(NH₂OH)(H₂O)₆]³⁺", "spin": "singlet", "shape": "capped trigonal prismatic", "donors": {"O on N of NH₂OH": 1, "H₂O": 6}, "the_ligands'_movable_protons_are_on": {"amine N": 1}, "free_energy_kJ_per_mol": 17}, {"form": "[Bi(NH₂OH)(H₂O)₈]³⁺", "spin": "singlet", "shape": "capped square antiprismatic", "donors": {"amine N of NH₂OH": 1, "H₂O": 8}, "the_ligands'_movable_protons_are_on": {"O on N": 1}, "free_energy_kJ_per_mol": 18}]}, "its_clusters_with_outer_waters": [{"hydrogen_bonds_given_to_the_outer_waters": 16, "hydrogen_bonds_taken_from_them": 5, "ωB97M-V_charge_on_them_e": 0.68, "B3LYP-D4_bonds_to_the_centre_Å": {"O on N of NH₂OH": [2.25], "H₂O": [2.491, 2.513, 2.536, 2.553, 2.601, 2.687, 2.755]}, "ωB97M-V_chemical_potential_less_that_with_no_outer_waters_kJ_per_mol": -39.1}], "the_first_cluster's_B3LYP-D4_atoms_Å": "Bi 0.000 0.000 0.000; N -0.738 -2.811 1.361; O -0.594 -2.165 0.141; H -0.126 -2.381 2.080; H -1.731 -2.746 1.665; O 0.187 -1.112 -2.344; O -0.073 2.458 1.082; O 2.310 -1.017 -0.245; O -2.132 0.568 -1.283; O 0.791 -0.601 2.284; O 1.164 1.732 -1.800; O -1.974 0.259 1.533; H -0.489 -3.805 1.217; H -0.236 -0.499 -2.980; H -0.328 -1.957 -2.396; H -0.914 2.812 0.692; H 0.656 3.005 0.715; H 2.912 -0.856 0.521; H 2.749 -0.709 -1.072; H -1.848 0.816 -2.197; H -2.657 -0.270 -1.370; H 1.776 -0.662 2.371; H 0.474 0.087 2.922; H 1.549 2.496 -1.316; H 1.911 1.234 -2.191; H -1.721 0.473 2.450; H -2.569 -0.532 1.560; O 3.425 -3.692 2.316; H 4.266 -4.171 2.364; H 3.092 -3.841 1.399; O -0.107 -4.971 -0.477; H 0.817 -4.619 -0.449; H -0.021 -5.932 -0.563; O 3.456 -0.994 2.191; H 4.179 -0.540 2.649; H 3.581 -1.970 2.330; O 2.801 -0.275 -2.791; H 1.984 -0.791 -2.956; H 3.436 -0.517 -3.482; O -3.371 -1.855 -1.434; H -2.694 -2.472 -1.809; H -4.163 -1.962 -1.981; O -3.430 -2.007 1.297; H -3.547 -2.024 0.315; H -4.303 -2.164 1.686; O -1.315 -3.417 -2.410; H -0.918 -4.045 -1.754; H -1.411 -3.913 -3.237; O -0.395 1.432 3.569; H -0.222 2.036 2.807; H -0.179 1.919 4.377; O 2.020 3.794 -0.166; H 2.903 3.744 0.233; H 1.914 4.721 -0.436; O 2.360 -3.788 -0.246; H 3.013 -4.054 -0.912; H 2.289 -2.805 -0.329; O -2.475 3.048 -0.056; H -2.481 3.711 -0.763; H -2.510 2.180 -0.519; O -0.829 1.202 -3.557; H -0.097 1.654 -3.076; H -1.016 1.718 -4.355"}, {"species": "[Bi(NH₂OH)(OH)(H₂O)₆]²⁺", "spin": "singlet", "coordination_number": 8, "shape": "distorted dodecahedral", "bonds_to_the_centre": [{"donor": "amine N of NH₂OH", "B3LYP-D4_lengths_Å": [2.467], "ωB97M-V_bond_orders": [0.4]}, {"donor": "OH", "B3LYP-D4_lengths_Å": [2.197], "ωB97M-V_bond_orders": [0.58]}, {"donor": "H₂O", "B3LYP-D4_lengths_Å": [2.485, 2.49, 2.622, 2.724, 2.836, 2.893], "ωB97M-V_bond_orders": [0.25, 0.24, 0.18, 0.14, 0.1, 0.09]}], "ωB97M-V_charges_e": {"Bi": 1.74, "NH₂OH": 0.16, "H₂O, on average": 0.1, "OH": -0.51}, "the_ligands'_movable_protons_are_on": {"O on N": 1}, "most_positive_proton": {"on": "O", "ωB97M-V_charge_e": 0.436, "B3LYP-D4_bond_length_Å": 0.972}, "ωB97M-V_levels_eV": {"highest filled": -10.51, "lowest empty": 0.436}, "ωB97M-V_dipole_D": 7.98, "ωB97M-V_SMD_solvation_energy_kJ_per_mol": -920.7, "CCSD_T1_diagnostic": 0.0124, "B3LYP-D4_zero_point_energy_kJ_per_mol": 523.2, "symmetry_number": 0.5, "searched": {"relaxations by the learned potential": 176, "constitutions ranked by DFT": 32, "forms that DFT began to relax": 9}, "other_forms": [{"form": "[Bi(NH₂OH)(OH)(H₂O)₅]²⁺", "spin": "singlet", "shape": "pentagonal bipyramidal", "donors": {"O on N of NH₂OH": 1, "H₂O": 5, "OH": 1}, "the_ligands'_movable_protons_are_on": {"amine N": 1}, "free_energy_above_it_with_no_outer_waters_kJ_per_mol": {"ωB97M-V": -20.2, "PBE0-D3(BJ)": -18.3, "r²SCAN-D4": -18.7, "LC-ωPBE-D3(BJ)": -22.6}}, {"form": "[Bi(NH₂OH)(OH)(H₂O)₄]²⁺", "spin": "singlet", "shape": "octahedral", "donors": {"O on N of NH₂OH": 1, "H₂O": 4, "OH": 1}, "the_ligands'_movable_protons_are_on": {"amine N": 1}, "free_energy_above_it_with_no_outer_waters_kJ_per_mol": {"ωB97M-V": -20.3, "PBE0-D3(BJ)": -20.4, "r²SCAN-D4": -16.5, "LC-ωPBE-D3(BJ)": -26.7}}], "B3LYP-D4_harmonic_wavenumbers_cm⁻¹": "15 19 43 48 55 60 63 76 83 93 100 108 112 129 136 148 163 167 177 188 197 212 219 224 235 255 269 278 294 330 365 373 380 407 417 440 442 460 523 553 586 600 625 822 864 1023 1193 1307 1554 1558 1562 1567 1567 1578 1587 1620 3009 3440 3520 3635 3699 3735 3738 3745 3762 3786 3813 3815 3819 3820 3824 3844", "B3LYP-D4_atoms_Å": "Bi 0.000 0.000 0.000; N -0.236 2.419 -0.425; O -1.496 2.893 -0.017; H 0.484 2.948 0.079; H -0.129 2.619 -1.426; O -0.899 -2.459 -0.133; O 1.564 0.150 -2.225; O 0.438 0.883 2.287; O 2.138 -1.564 1.163; O 2.637 1.019 0.215; O -1.375 0.021 -2.071; O -1.966 0.496 0.845; H -0.509 -2.998 0.575; H -1.859 -2.511 0.013; H 2.282 0.649 -1.794; H 1.229 0.736 -2.923; H 1.270 0.554 2.666; H -0.259 0.635 2.917; H 2.413 -2.351 0.666; H 2.026 -1.871 2.077; H 2.874 0.211 0.711; H 2.768 1.754 0.834; H -1.023 -0.559 -2.767; H -2.289 -0.273 -1.922; H -1.926 2.071 0.378; H -2.681 0.022 0.389", "forms_compared_with_outer_waters": {"about": "Each is from its own search, and as DFT left it. Their free energies are by ωB97M-V and the learned potential's vibrations, and are unsure by about 10 kJ/mol. ", "forms": [{"form": "[Bi(NH₂OH)(OH)(H₂O)₅]²⁺", "spin": "singlet", "shape": "capped octahedral", "donors": {"amine N of NH₂OH": 1, "H₂O": 5, "OH": 1}, "the_ligands'_movable_protons_are_on": {"O on N": 1}, "free_energy_kJ_per_mol": 0}, {"form": "[Bi(NH₂OH)(OH)(H₂O)₅]²⁺", "spin": "singlet", "shape": "capped trigonal prismatic", "donors": {"O on N of NH₂OH": 1, "H₂O": 5, "OH": 1}, "the_ligands'_movable_protons_are_on": {"amine N": 1}, "free_energy_kJ_per_mol": 2}, {"form": "[Bi(NH₂OH)(OH)(H₂O)₄]²⁺", "spin": "singlet", "shape": "octahedral", "donors": {"O on N of NH₂OH": 1, "H₂O": 4, "OH": 1}, "the_ligands'_movable_protons_are_on": {"amine N": 1}, "free_energy_kJ_per_mol": 2}, {"form": "[Bi(NH₂OH)(OH)(H₂O)₅]²⁺", "spin": "singlet", "shape": "pentagonal bipyramidal", "donors": {"O on N of NH₂OH": 1, "H₂O": 5, "OH": 1}, "the_ligands'_movable_protons_are_on": {"amine N": 1}, "free_energy_kJ_per_mol": 14}]}, "its_clusters_with_outer_waters": [{"its_form_in_this_cluster": {"form": "[Bi(NH₂OH)(OH)(H₂O)₅]²⁺", "spin": "singlet", "shape": "capped octahedral", "donors": {"amine N of NH₂OH": 1, "H₂O": 5, "OH": 1}, "the_ligands'_movable_protons_are_on": {"O on N": 1}}, "hydrogen_bonds_given_to_the_outer_waters": 12, "hydrogen_bonds_taken_from_them": 5, "ωB97M-V_charge_on_them_e": 0.41, "B3LYP-D4_bonds_to_the_centre_Å": {"amine N of NH₂OH": [2.524], "OH": [2.217], "H₂O": [2.388, 2.533, 2.63, 2.67, 2.681]}, "ωB97M-V_chemical_potential_less_that_with_no_outer_waters_kJ_per_mol": -25.5}], "the_first_cluster's_B3LYP-D4_atoms_Å": "Bi 0.000 0.000 0.000; N 0.746 2.410 0.045; O -0.258 3.234 0.604; H 1.580 2.512 0.634; H 0.971 2.775 -0.886; O -0.948 -2.171 1.231; O 0.596 0.494 -2.412; O 0.167 0.546 2.319; O 2.967 -2.338 1.377; O 2.645 0.155 0.407; O -1.684 -1.182 -1.639; O -1.832 1.235 0.195; H -0.948 -2.197 2.219; H -1.888 -2.281 0.951; H 1.472 0.958 -2.438; H -0.089 1.082 -2.785; H 0.798 -0.061 2.783; H -0.691 0.463 2.820; H 2.301 -2.860 0.876; H 2.522 -2.111 2.224; H 2.863 -0.763 0.729; H 2.807 0.766 1.163; H -1.169 -1.936 -2.030; H -2.405 -1.575 -1.095; H -1.069 2.636 0.550; H -2.172 1.389 -0.710; O -0.928 -2.126 3.981; H -1.384 -2.791 4.518; H -1.419 -1.276 4.101; O 0.929 -3.666 -0.017; H 0.193 -3.226 0.483; H 0.881 -4.605 0.218; O 3.134 1.329 -2.046; H 3.320 2.268 -1.893; H 3.097 0.923 -1.148; O -3.787 0.242 1.659; H -4.574 0.803 1.596; H -3.088 0.675 1.083; O -1.464 2.750 4.890; H -2.136 3.447 4.850; H -0.730 3.069 4.311; O -0.099 -3.189 -2.532; H 0.597 -2.844 -3.112; H 0.355 -3.404 -1.681; O 2.918 2.082 2.388; H 2.165 2.592 2.765; H 3.640 2.722 2.297; O -3.488 -2.069 0.256; H -3.796 -1.284 0.776; H -4.203 -2.722 0.273; O -2.066 0.327 3.795; H -1.985 1.215 4.225; H -2.803 0.371 3.141; O 0.627 3.541 3.218; H 0.853 4.471 3.373; H 0.226 3.520 2.317; O 1.644 -1.337 3.613; H 2.138 -1.108 4.414; H 0.806 -1.759 3.918; O -2.107 1.308 -2.695; H -2.106 0.339 -2.519; H -2.801 1.459 -3.353"}], "run_times": ["a search by a learned potential (OrbMol-v2, with a cheap continuum), with single points by B3LYP-D4 in C-PCM water in PySCF, 2 runs (3 to 30 atoms): 18 to 718 s each on 8 vCPUs (AMD EPYC, Intel Xeon).", "relaxation of the likeliest forms by B3LYP-D4 in C-PCM water, in PySCF, 5 runs (20 to 30 atoms): 128 to 1,439 s each on 8 vCPUs (AMD EPYC, Intel Xeon).", "a search by a learned potential (OrbMol-v2, with a cheap continuum), with single points and forces by B3LYP-D4 in C-PCM water in PySCF, 3 runs (26 to 30 atoms): 859 to 1,056 s each on 8 vCPUs (AMD EPYC).", "relaxation of the likeliest forms by B3LYP-D4 in C-PCM water, in PySCF (3 atoms): 17 s on 4 vCPUs (AMD EPYC).", "vibrations by B3LYP-D4 in C-PCM water, in PySCF (3 atoms): 5 s on 4 vCPUs (AMD EPYC).", "def2-TZVPD single points in PySCF, in four functionals in SMD water, and in ωB97M-V also in C-PCM and a vacuum, 18 runs (3 to 30 atoms): 11 to 1,239 s each on 4 vCPUs (AMD EPYC, Intel Xeon).", "vibrations by B3LYP-D4 in C-PCM water, in PySCF, 13 runs (17 to 30 atoms): 199 to 1,214 s each on 16 vCPUs (AMD EPYC, Intel Xeon).", "a search of outer waters by a learned potential (OrbMol-v2, with a cheap continuum), 12 runs (53 to 66 atoms): 704 to 1,486 s each on 32 vCPUs (AMD EPYC, Intel Xeon).", "relaxation with outer waters by B3LYP-D4 in C-PCM water, in PySCF, 11 runs (53 to 63 atoms): 604 to 1,480 s each on 16 vCPUs (AMD EPYC, Intel Xeon).", "def2-TZVPD single points in PySCF, in three functionals in SMD water, 10 runs (57 to 66 atoms): 756 to 1,324 s each on 32 vCPUs (AMD EPYC, Intel Xeon).", "relaxation with outer waters by B3LYP-D4 in C-PCM water, in PySCF (66 atoms): 898 s on 32 vCPUs (AMD EPYC).", "vibrations with outer waters by B3LYP-D4 in C-PCM water, in PySCF, 12 runs (59 to 63 atoms): 1,659 to 2,723 s each on 32 vCPUs (AMD EPYC, Intel Xeon).", "a search for forms with more bound waters by a learned potential (OrbMol-v2, with a cheap continuum), with single points by B3LYP-D4 in C-PCM water in PySCF, 2 runs (26 atoms): 81 to 114 s each on 8 vCPUs (AMD EPYC).", "def2-TZVPD single points in PySCF, in three functionals in SMD water, 2 runs (53 to 56 atoms): 1,291 to 1,647 s each on 16 vCPUs (AMD EPYC, Intel Xeon).", "a search by a learned potential (OrbMol-v2, with a cheap continuum), with single points and forces by B3LYP-D4 in C-PCM water in PySCF, 2 runs (26 to 30 atoms): 851 to 1,116 s each on 16 vCPUs (AMD EPYC, Intel Xeon)."]}